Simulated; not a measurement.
{"formula": "LaCu4Ga", "space_group": "Cmmm", "property": "orbital make-up of the electronic states", "method": {"name": "r²SCAN, with Löwdin's projections of the states", "program": "our DFT code", "known_error": "In our tests on 61 crystals, our DFT code and VASP agreed within 0.05 eV on a centre and 1 point on a share nine times in ten, but another choice of orbitals often changes a share by 10 to 60% of itself, and typically moves a centre by 0.1 eV, or by 0.3 for an early metal's d and 0.7 for a metal's p."}, "notes": ["Our DFT code projects the states on free atoms' orbitals, made orthogonal by Löwdin's method, and our own script averages over energy, so counts and shares are approximate.", "A shell's centre is the mean energy of the middle 80% of its filled states, over all its element's atoms, and its marks are the means around their 10% and 90% points. Its count includes its share of the bonds, so a formally empty shell has one too.", "Energies are from the Fermi level, and states are counted down to −12 eV, or −17 for La 5d, Ga 4s and Ga 4p. A shell may have gaps between its marks, so its centre is a mean and needn't be a level. Weight in a distant band can pull a mark far out, and the centre too.", "Densities of states are of both spins, and are converged to about 5%, except beside narrow peaks and in dips. Those at the Fermi level are averaged over about 0.1 eV, so beside a steep edge they take in its tail.", "The rest of the states lies in shells that aren't named, such as most elements' outer s, or in no orbital, as between the atoms. Most metals' empty p shells aren't projected on, so their neighbours' counts and shares take in part of that weight.", "The d shell of La is wide enough to take in part of the neighbours' states, so its weight in the filled states and at the Fermi level can be too high.", "The f shell of La is empty in the free atom, so its count is mixed in from other states, and its weight in the filled states and at the Fermi level depends much on the projection."], "structure": {"cell": {"a": 5.219, "b": 8.916, "c": 4.154}, "sites": [["La", "2a", 0, 0, 0], ["Cu", "4f", 0.25, 0.25, 0.5], ["Cu", "4i", 0, 0.3309, 0], ["Ga", "2c", 0.5, 0, 0.5]], "relaxed_in": "r²SCAN", "starting_structure": "a calculated one, made by putting other elements into a structure from the Materials Project or the Crystallography Open Database and relaxing it with the learned potential PET-OMat"}, "values": {"filled_shells": {"La 5d": {"electrons_per_atom": 2.5, "centre_eV": -2.46, "lower_mark_eV": -6.0, "upper_mark_eV": -0.3}, "La 4f": {"electrons_per_atom": 0.2, "centre_eV": -2.27, "lower_mark_eV": -4.4, "upper_mark_eV": -0.2}, "Cu 3d": {"electrons_per_atom": 9.7, "centre_eV": -3.12, "lower_mark_eV": -4.1, "upper_mark_eV": -2.2}, "Ga 4s": {"electrons_per_atom": 1.3, "centre_eV": -6.74, "lower_mark_eV": -8.5, "upper_mark_eV": -1.6}, "Ga 4p": {"electrons_per_atom": 2.7, "centre_eV": -3.01, "lower_mark_eV": -6.1, "upper_mark_eV": -0.4}}, "states_at_the_fermi_level_per_eV_per_atom": 0.48, "mean_states_per_eV_per_atom_in_ranges_from_the_fermi_level": {"−1.5 to 0 eV": 0.49, "−0.3 to 0 eV": 0.48, "0 to 0.3 eV": 0.48, "0 to 1.5 eV": 0.41}, "shares_at_the_fermi_level_percent": {"La 5d": 37, "Ga 4p": 20, "Cu 3d": 18, "La 4f": 3, "Ga 4s": 2, "the rest": 21}, "states_at_the_fermi_level_per_eV_per_atom_of_its_element": {"La 5d": 1.07, "La 4f": 0.082, "Cu 3d": 0.13, "Ga 4s": 0.049, "Ga 4p": 0.58}}, "ground_state": {"method": "r²SCAN", "program": "our DFT code", "energy_above_hull_meV_per_atom": 8, "magnetic_order": "none"}, "notes_on_the_results": {"notes": ["Within 1.5 eV of the Fermi level the density of states, per eV and atom and averaged over about 0.1 eV, is highest (0.68) at −0.45 eV. It stays above half of that from −1.28 to +1.43 eV. Within 1.5 eV of the Fermi level it is lowest (0.30) at −1.40 eV."]}, "run_times": {"this_property": ["Our DFT code, r²SCAN single point with density of states (6 atoms, 576 k-points, 3,600-point k-mesh for the density of states): 20 s on 16 vCPUs (AMD EPYC)."]}}